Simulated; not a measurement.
{"formula": "Ca3PbPo4", "space_group": "Pmmm", "property": "spin–orbit splittings at the band edges", "method": {"name": "r²SCAN with spin–orbit coupling", "program": "dft", "known_error": "In our tests on 11 semiconductors with no atom heavier than tellurium, r²SCAN's split-off energies were typically 5% under the measured ones (in Carrier and Wei, arXiv:cond-mat/0403409), while its gaps are usually too narrow, and its spin splittings have had only one test against measurement (Sakano et al., arXiv:1205.3005)."}, "notes": ["The bands, and so the gap, were made self-consistent with spin–orbit coupling, with no atom moved.", "The crystal has an inversion, which with time reversal keeps every level twofold, so no band's spins are split.", "Coordinates of k are in the reciprocal axes of the conventional cell.", "The remaining notes are on the crystal's structure and ground state.", "Nearly all the compounds of Po from which the hull is built are copies of like elements' compounds, so a missing competing phase is likelier than usual.", "The ground state's two gaps alone don't show whether spin–orbit coupling has inverted the bands.", "Without spin–orbit coupling, the gap in r²SCAN+rVV10 of a compound of Pb, Bi or Po can be far wider than the real one, as it is in PbTe and Bi₂Te₃.", "With spin–orbit coupling a gap in r²SCAN+rVV10 is usually too narrow, unless the bands are inverted, so it needn't be nearer the real one than the gap without."], "caution": "Some of these results are doubtful; see the notes after them.", "values": {"r²SCAN_gap_without_the_coupling_eV": 1.55, "r²SCAN_gap_with_the_coupling_eV": 0.71, "valence_top_at": "Γ", "conduction_bottom_at": "zone-boundary point k = (0.5, 0.5, 0)", "valence_spin_splitting_meV": 0, "valence_spin_splitting_coefficient_α_eV_Å": 0, "conduction_spin_splitting_meV": 0, "conduction_spin_splitting_coefficient_α_eV_Å": 0}, "structure": {"cell": {"a": 4.622, "b": 6.535, "c": 9.269}, "sites": [["Ca", "1a", 0, 0, 0], ["Ca", "2t", 0.5, 0.5, 0.249], ["Pb", "1c", 0, 0, 0.5], ["Po", "1e", 0, 0.5, 0], ["Po", "1g", 0, 0.5, 0.5], ["Po", "2s", 0.5, 0, 0.2454]], "relaxed_in": "r²SCAN+rVV10", "starting_structure": "a guess, made by putting other elements into a structure that a learned potential had relaxed, and scaling its cell"}, "ground_state": {"method": "r²SCAN+rVV10", "program": "dft", "energy_above_hull_meV_per_atom": 14, "magnetic_order": "none"}, "notes_on_the_results": {"notes": ["In so narrow a gap the coupling may have inverted the bands, which this calculation doesn't check.", "Without the coupling, the conduction edge at the zone-boundary point k = (0.5, 0.5, 0) has three levels within 1.72 eV. With it, the second pair of levels there lies 1.10 eV higher than the first, and the third 2.05 eV higher. The closest fit to one threefold level has a split-off energy of 1.02 eV. That doesn't count as a value, since levels so far apart may be unrelated, and fit by chance.", "Without the coupling, the valence edge isn't a threefold level that lies clear of the other bands, so it gets no split-off energy."]}, "run_times": {"this_property": ["r²SCAN single point, 2 runs (8 atoms): 15 s (36 k-points) and 18 s (140 k-points) on 4 vCPUs.", "r²SCAN single point with band energies, 6 runs (8 atoms, 36 k-points): from 14 s (bands at 10 k-points) to 26 s (bands at 44 k-points) on 4 vCPUs, summing to 1.8 min.", "r²SCAN+SOC single point with band energies (8 atoms, 36 k-points, with a search for the band edges over many further k-points): 7.3 min on 16 vCPUs (Intel Xeon).", "Together these used 2.1 vCPU-hours."]}}